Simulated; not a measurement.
{"formula": "Al2TeO6", "space_group": "P4_2/mnm", "property": "Seebeck coefficient against doping and temperature", "of": {"carriers": "electrons"}, "method": {"name": "Boltzmann equation at a constant relaxation time, on HSE06's bands with spin–orbit coupling, as our own script fitted them to its levels and r²SCAN's", "program": "The DFT code and BoltzTraP2 26.3.1", "known_error": "In our only tests with gaps over 1 eV in r²SCAN, on three oxides and TiCoSb, whose gaps reach 2.2 eV, it fell short of all 14 measured coefficients, typically by a third. Our checks add no k-points between the lines that a note describes, so a value can occasionally be off by several times what they show, above all where many bands cross near an edge, as in a supercell."}, "notes": ["Each mass is that of one parabolic band with as many electrons and the same conductivity or Seebeck coefficient.", "The values without an axis are for grains of all orientations side by side.", "While one sign of carrier conducts, the coefficient depends on how the relaxation time changes with energy, and not on its length. The second set of values has scattering in proportion to the density of states, which in doped crystals missed measurements by more, nearly always falling short, and sometimes had the wrong sign.", "The highest power factor is sought among the dopings of 10¹⁷ to 10²¹ per cm³ that give the coefficient the carriers' own sign, and leave the Fermi level within 0.5 eV of the gap.", "Doping only moves the Fermi level in the static crystal's bands, which is crude at 10²¹ per cm³. Phonon drag and polarons are left out, and whether the crystal can be so doped or so heated isn't calculated.", "The remaining notes are on the crystal's structure and ground state.", "The gap in r²SCAN is typically 20 to 30% too narrow, by our tests."], "caution": "Some of these results are doubtful; see the notes after them.", "structure": {"cell": {"a": 4.455, "c": 8.724}, "sites": [["Al", "4e", 0, 0, 0.335], ["Te", "2a", 0, 0, 0], ["O", "4f", 0.3066, 0.3066, 0], ["O", "8j", 0.3038, 0.3038, 0.332]], "relaxed_in": "r²SCAN", "starting_structure": "a guess, made by putting other elements into another crystal's structure, and relaxing or resizing it with learned potentials"}, "values": {"net_doping_per_cm3": [1e+18, 1e+19, 1e+20, 1e+21], "seebeck_coefficient_microvolt_per_K": {"300 K": [-390, -201, -63, null], "600 K": [-481, -286, -116, null], "900 K": [-536, -339, -158, null]}, "seebeck_coefficient_with_scattering_by_density_of_states_microvolt_per_K": {"300 K": [-344, -158, -35, null], "600 K": [-430, -236, -72, null], "900 K": [-479, -283, -104, null]}, "seebeck_coefficient_by_axis_microvolt_per_K": {"a": {"300 K": [-390, -201, -63, null], "600 K": [-481, -286, -116, null], "900 K": [-537, -340, -159, null]}, "c": {"300 K": [-390, -200, -62, null], "600 K": [-480, -286, -115, null], "900 K": [-534, -338, -156, null]}}, "conductivity_over_relaxation_time_1e18_per_ohm_m_s": {"300 K": [0.061, 0.6, 5.5, null], "600 K": [0.057, 0.57, 5.2, null], "900 K": [0.053, 0.53, 4.9, null]}, "conductivity_over_relaxation_time_by_axis_1e18_per_ohm_m_s": {"a": {"300 K": [0.06, 0.59, 5.4, null], "600 K": [0.056, 0.56, 5.2, null], "900 K": [0.052, 0.52, 4.9, null]}, "c": {"300 K": [0.063, 0.62, 5.6, null], "600 K": [0.059, 0.58, 5.4, null], "900 K": [0.054, 0.54, 5.0, null]}}, "fermi_level_above_the_conduction_band_bottom_eV": {"300 K": [-0.05, 0.02, 0.16, null], "600 K": [-0.16, -0.04, 0.15, null], "900 K": [-0.29, -0.11, 0.12, null]}, "conductivity_mass_in_electron_masses": {"300 K": [0.46, 0.47, 0.52, null], "600 K": [0.49, 0.5, 0.54, null], "900 K": [0.53, 0.53, 0.57, null]}, "seebeck_mass_in_electron_masses": {"300 K": [0.45, 0.45, 0.46, null], "600 K": [0.45, 0.46, 0.47, null], "900 K": [0.46, 0.46, 0.47, null]}, "highest_power_factor_over_relaxation_time_1e10_W_per_m_K2_s": {"300 K": 2.7, "600 K": 7.2, "900 K": 12}, "doping_at_that_power_factor_per_cm3": {"300 K": 3e+19, "600 K": 7e+19, "900 K": 1e+20}, "seebeck_coefficient_at_that_power_factor_microvolt_per_K": {"300 K": -132, "600 K": -140, "900 K": -145}, "gap_of_these_bands_eV": 4.24}, "ground_state": {"method": "r²SCAN", "program": "dft", "energy_above_hull_meV_per_atom": 0, "magnetic_order": "none"}, "notes_on_the_results": {"notes": ["The bands are r²SCAN's, corrected by a fit to HSE06's own levels at 40 k-points. Near the edges the fit misses a point that is left out of it by about 1 meV, on average.", "The bands have a gap of 4.24 eV, against a gap of 3.07 eV in r²SCAN with spin–orbit coupling.", "Within 0.3 eV of their bottom, the conduction bands have minima at Γ (one valley).", "The sums count the calculated bands' states within 1.2 eV of the band edges, with BoltzTraP2's limit on the Fermi function's argument (fd._FD_XMAX) set to 60. For the second set, our script finds the mean squared velocity at each energy in bins of 0.005 meV, on up to eight randomly shifted k-meshes.", "BoltzTraP2 interpolated the bands from 176 k-points that symmetry leaves distinct, and misses further points near the edges by about 1 meV. The crystal's lattice planes lie up to 8.7 Å apart, so each k-point near a band edge was put on a line of 12 across the zone, at right angles to those planes. As a check, the sums were repeated with lines of half as many, and with a Fourier series that is smoother from one line to the next, each time with other random shifts. That changes the given tables of Seebeck coefficients and conductivities by 3% or less, with a coefficient's size taken as at least 86 μV/K and at most 500.", "A null Seebeck coefficient at one doping is where the Fermi level would lie over 0.5 eV beyond the gap, which wasn't calculated."]}, "run_times": {"this_property": ["r²SCAN+SOC single point with band energies, 4 runs (18 atoms, 75 k-points): from 7 s (bands at 22 k-points) to 16 s (bands at 32 k-points) on 16 vCPUs (AMD EPYC), summing to 46 s.", "Gaussian-process model of a hybrid's correction to the bands, 3 runs: 1 s each on 4 vCPUs (Intel Xeon), summing to 3 s.", "HSE06+SOC single point with band energies, 2 runs (18 atoms, 32 k-points, light settings): 65 s (bands at 12 k-points) and 70 s (bands at 18 k-points) on 16 vCPUs (AMD EPYC).", "r²SCAN+SOC single point with band energies (18 atoms, 75 k-points, bands at 105 k-points): 52 s on 16 vCPUs (Intel Xeon).", "BoltzTraP2, band interpolation and Boltzmann transport, 3 runs (18 atoms, 8 bands): from 11 s to 16 s (both of those: 176 irreducible k-points) on 4 vCPUs (AMD EPYC), summing to 42 s.", "BoltzTraP2, band interpolation and search for valleys (18 atoms, 8 bands, 77 irreducible k-points): 2 s on 4 vCPUs (AMD EPYC).", "Together these used 65 vCPU-minutes."]}}